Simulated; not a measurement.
{"formula": "YAu2", "space_group": "I4/mmm", "property": "relaxed structure and ground state", "method": {"name": "rVV10", "program": "VASP 6.6.1", "in_general": "The crystal is relaxed with density functional theory in VASP, a plane-wave PAW code, using rVV10, a nonlocal van der Waals functional, with spin. DFT starts from a learned potential's guess (PET-MAD or PET-OMat) where that lies near the starting structure, and from the starting structure too where the guess goes far. A few collinear magnetic orders are tried wherever a moment survives, and the relaxation keeps the starting symmetry unless such an order lowers it. All this is at 0 K, for perfectly ordered crystals, without zero-point energy, spin–orbit coupling or a Hubbard U. VASP gives the energies, forces and stresses, and our own optimiser moves the atoms and the cell, with the stress corrected for the finite cutoff."}, "structure": {"cell": {"a": 3.775, "c": 9.161}, "sites": [["Y", "2a", 0, 0, 0], ["Au", "4e", 0, 0, 0.3356]], "relaxed_in": "rVV10", "starting_structure": "a calculated one from the Materials Project", "before_relaxation": {"space_group": "I4/mmm", "cell": {"a": 3.723, "c": 9.031}, "sites": [["Y", "2a", 0, 0, 0], ["Au", "4e", 0, 0, 0.3349]]}}, "values": {"volume_Å3_per_atom": 21.75, "density_g_per_cm3": 12.29, "formation_energy_eV_per_atom": -0.892, "band_gap_eV": 0.0, "magnetic_order": "none"}, "notes_on_the_results": {"notes": ["Relaxed YAu₂: space group I4/mmm, 3 atoms in the primitive cell, 21.75 Å³ per atom, 12.29 g/cm³", "Neighbours: Y has 10 Au (8 at 3.06 and 2 at 3.07 Å). Au has 5 Au (1 at 3.01 and 4 at 3.10 Å) and 5 Y (4 at 3.06 and 1 at 3.07 Å). The shortest Y–Y distance is 3.77 Å.", "Formation energy: −0.892 eV per atom, from hcp Y (space group P6_3/mmc) and fcc Au (space group Fm-3m).", "Magnetism: no moments. No lower state came from starting with parallel spins.", "Band gap (rVV10): none, so it is a metal. The density of states at the Fermi level, averaged over about 0.1 eV, is 0.40 per eV per atom."]}, "run_times": {"this_calculation": ["VASP, rVV10 single point, 3 runs (3 atoms, light settings): from 28 s (75 k-points, spin-polarised) to 62 s (400 k-points, spin-polarised) on 16 vCPUs, summing to 2.0 min.", "The learned potential PET-OMat, finite-difference Hessian to precondition DFT's relaxation, 2 runs (3 atoms): 9 to 11 s each on 4 vCPUs (AMD EPYC).", "VASP, rVV10 relaxation, 2 runs (3 atoms): 99 s (288 k-points, 4 steps) and 3.9 min (1,600 k-points, 3 steps) on 16 vCPUs (AMD EPYC).", "VASP, rVV10 single point with band energies (3 atoms, 864 k-points, bands at 153 k-points): 64 s on 16 vCPUs (AMD EPYC).", "Together these used 2.3 vCPU-hours."]}}